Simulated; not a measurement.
{"formula": "Tc(HF2)F4", "space_group": "P-1", "property": "a calculation that gave no result", "of": {"calculation": "magnetocrystalline anisotropy", "settings": {"functional": "r2SCAN", "self-consistent": false}}, "method": {"name": "magnetocrystalline anisotropy, for the crystal as relaxed in r²SCAN+rVV10", "program": "dft"}, "notes": ["The remaining notes are on the crystal's structure and ground state.", "Without a U, the gap in r²SCAN+rVV10 of a compound with moments on an open d shell can be several times too narrow.", "r²SCAN+rVV10 can choose the wrong magnetic order, or give one to a crystal that really has none."], "caution": "The crystal's structure or ground state is in some doubt; see the notes after the results.", "structure": {"cell": {"a": 4.945, "b": 4.903, "c": 5.052, "alpha": 91.2, "beta": 112.77, "gamma": 119.92}, "sites": [["Tc", "1a", 0, 0, 0], ["H", "1f", 0.5, 0, 0.5], ["F", "2i", 0.1206, 0.376, 0.2286], ["F", "2i", 0.1967, 0.2345, 0.774], ["F", "2i", 0.4536, 0.0658, 0.2782]], "relaxed_in": "r²SCAN+rVV10", "starting_structure": "a calculated one from the Alexandria database"}, "ground_state": {"method": "r²SCAN+rVV10", "program": "dft", "energy_above_hull_meV_per_atom": 0, "magnetic_order": "ferromagnetic", "kind_of_order_is_decided_in_this_method": false}, "notes_on_the_results": {"notes": ["The anisotropy is not settled, since second variation couldn't be solved, and self-consistent runs alone aren't made for an order of so low a symmetry. The finest k-mesh has 180 points, with a smearing of 0.05 eV.", "The remaining notes are on the crystal's structure and ground state.", "The magnetic order is undecided, since the lowest states are too close to rank with confidence.", "The gap depends on the order: in r²SCAN+rVV10 and on the same k-points, another state, with opposed spins and no net moment, has a gap that is 0.14 eV wider."]}, "run_times": {"this_calculation": ["r²SCAN single point with force-theorem magnetic anisotropy, stopped by an error (8 atoms, 180 k-points, spin-polarised): 21 s on 16 vCPUs (Intel Xeon).", "r²SCAN single point (8 atoms, 180 k-points, spin-polarised): 37 s on 4 vCPUs (Intel Xeon).", "pymatgen, Ewald sums of magnetic dipoles: 1 s on 4 vCPUs (AMD EPYC).", "Together these used 8.1 vCPU-minutes."]}}